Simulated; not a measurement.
{"formula": "Ba2AgAu3", "space_group": "Fmmm", "property": "plasma frequency and Fermi velocity", "method": {"name": "r²SCAN", "program": "The DFT code and BoltzTraP2 26.3.1", "known_error": "In our tests on 28 metals, its plasma frequencies missed the measured ones by 13% in the median and were mostly too high, most of all in the magnets Fe and FeSn, at 1.7 and 2.6 times the measured."}, "notes": ["BoltzTraP2 interpolated the bands from 724 irreducible k-points. The sums over the Fermi surface are at 300 K, without spin–orbit coupling. The plasma frequency is Drude's, unscreened. All electrons are taken to have one mean free path λ, which isn't calculated. Correlations that make electrons heavier are left out."], "structure": {"cell": {"a": 8.461, "b": 9.674, "c": 16.782}, "sites": [["Ba", "8f", 0.25, 0.25, 0.25], ["Ba", "8g", 0.2474, 0, 0], ["Ag", "8i", 0, 0, 0.3334], ["Au", "8i", 0, 0, 0.1683], ["Au", "16m", 0, 0.2473, 0.4162]], "relaxed_in": "r²SCAN", "starting_structure": "a calculated one from the Alexandria database"}, "values": {"plasma_frequency_eV": 3.93, "rms_fermi_velocity_1e5_m_per_s": 7.64, "resistivity_times_mean_free_path_1e-16_ohm_m2": 25.1, "lowest_plasma_frequency_eV": 3.13, "highest_plasma_frequency_eV": 4.34, "resistivity_times_mean_free_path_along_best_axis_1e-16_ohm_m2": 20.9, "resistivity_times_mean_free_path_along_worst_axis_1e-16_ohm_m2": 38.0}, "ground_state": {"method": "r²SCAN", "program": "dft", "energy_above_hull_meV_per_atom": 0, "magnetic_order": "none"}, "notes_on_the_results": {"notes": ["The plasma frequency is 4.34 eV along c, 4.20 along b and 3.13 along a, with a root mean square of 3.93. On their own k-mesh, these sums have 0.29 states per eV and atom at the Fermi level.", "The resistivity times λ is 20.9 × 10⁻¹⁶ Ω m² along c, 22.1 along b and 38.0 along a, with a harmonic mean of 25.1."]}, "run_times": {"this_property": ["r²SCAN single point with band energies, 7 runs (12 atoms, 128 k-points): from 13 s (bands at 50 k-points) to 61 s (bands at 724 k-points) on 16 vCPUs (AMD EPYC), summing to 4.0 min.", "BoltzTraP2, band interpolation and Boltzmann transport, 4 runs (12 atoms, 6 bands): from 4 s (50 irreducible k-points) to 6 s (724 irreducible k-points) on 4 vCPUs (AMD EPYC), summing to 20 s.", "Together these used 65 vCPU-minutes."]}}